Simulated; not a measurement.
{"formula": "Se2S", "space_group": "P2_1", "property": "Seebeck coefficient against doping and temperature", "of": {"carriers": "electrons"}, "method": {"name": "Boltzmann equation at a constant relaxation time, on HSE06's bands with spin–orbit coupling, as our own script fitted them to its levels and r²SCAN's", "program": "The DFT code and BoltzTraP2 26.3.1", "known_error": "In our only tests with gaps over 1 eV in r²SCAN, on three oxides and TiCoSb, whose gaps reach 2.2 eV, it fell short of all 14 measured coefficients, typically by a third. Our checks add no k-points between the lines that a note describes, so a value can occasionally be off by several times what they show, above all where many bands cross near an edge, as in a supercell."}, "notes": ["Each mass is that of one parabolic band with as many electrons and the same conductivity or Seebeck coefficient.", "The values without an axis are for grains of all orientations side by side. In so low a symmetry the axes are the conductivity's principal ones, which are found anew at each doping and temperature.", "While one sign of carrier conducts, the coefficient depends on how the relaxation time changes with energy, and not on its length. The second set of values has scattering in proportion to the density of states, which in doped crystals missed measurements by more, nearly always falling short, and sometimes had the wrong sign.", "Doping only moves the Fermi level in the static crystal's bands, which is crude at 10²¹ per cm³. Phonon drag and polarons are left out, and whether the crystal can be so doped or so heated isn't calculated.", "The remaining notes are on the crystal's structure and ground state.", "The gap in r²SCAN+rVV10 is typically 20 to 30% too narrow, by our tests."], "caution": "Some of these results are doubtful; see the notes after them.", "values": {"net_doping_per_cm3": [1e+18, 1e+19, 1e+20, 1e+21], "seebeck_coefficient_microvolt_per_K": {"300 K": [-526, -339, -196, -83], "600 K": [-692, -494, -305, -138], "900 K": [-755, -557, -361, -176]}, "seebeck_coefficient_with_scattering_by_density_of_states_microvolt_per_K": {"300 K": [-380, -190, -46, -36], "600 K": [-538, -341, -162, -69], "900 K": [-634, -436, -246, -109]}, "seebeck_coefficient_by_axis_microvolt_per_K": {"best conducting": {"300 K": [-531, -344, -202, -91], "600 K": [-701, -504, -314, -146], "900 K": [-764, -565, -369, -183]}, "second": {"300 K": [-509, -322, -184, -72], "600 K": [-674, -477, -289, -125], "900 K": [-740, -542, -347, -166]}, "third": {"300 K": [-537, -349, -196, -63], "600 K": [-676, -478, -286, -113], "900 K": [-732, -534, -338, -153]}}, "conductivity_over_relaxation_time_1e18_per_ohm_m_s": {"300 K": [0.048, 0.46, 4.0, 30], "600 K": [0.033, 0.33, 3.2, 27], "900 K": [0.028, 0.28, 2.7, 24]}, "conductivity_over_relaxation_time_by_axis_1e18_per_ohm_m_s": {"best conducting": {"300 K": [0.085, 0.83, 7.4, 59], "600 K": [0.064, 0.63, 6.2, 54], "900 K": [0.055, 0.55, 5.4, 50]}, "second": {"300 K": [0.039, 0.38, 3.1, 20], "600 K": [0.024, 0.24, 2.2, 17], "900 K": [0.018, 0.18, 1.8, 15]}, "third": {"300 K": [0.019, 0.19, 1.7, 11], "600 K": [0.013, 0.13, 1.2, 9.3], "900 K": [0.0097, 0.097, 0.95, 7.8]}}, "undoped_seebeck_coefficient_microvolt_per_K": {"900 K": null}, "undoped_seebeck_coefficient_with_scattering_by_density_of_states_microvolt_per_K": {"900 K": 354}, "undoped_seebeck_coefficient_by_axis_microvolt_per_K": {"best conducting": {"900 K": -378}, "second": {"900 K": null}, "third": {"900 K": 374}}, "undoped_conductivity_over_relaxation_time_1e18_per_ohm_m_s": {"900 K": 1.9e-05}, "undoped_conductivity_over_relaxation_time_by_axis_1e18_per_ohm_m_s": {"best conducting": {"900 K": 3.2e-05}, "second": {"900 K": 1.5e-05}, "third": {"900 K": 9.9e-06}}, "undoped_carriers_of_each_sign_per_cm3": {"900 K": 360000000000000.0}, "fermi_level_above_the_conduction_band_bottom_eV": {"300 K": [-0.07, -0.01, 0.06, 0.17], "600 K": [-0.25, -0.13, 0.0, 0.15], "900 K": [-0.45, -0.28, -0.09, 0.11]}, "conductivity_mass_in_electron_masses": {"300 K": [0.59, 0.61, 0.7, 0.93], "600 K": [0.84, 0.85, 0.88, 1.0], "900 K": [1.0, 1.0, 1.0, 1.2]}, "seebeck_mass_in_electron_masses": {"300 K": [1.3, 1.4, 2.0, 2.9], "600 K": [2.3, 2.3, 2.5, 2.7], "900 K": [2.5, 2.5, 2.5, 2.6]}, "highest_power_factor_over_relaxation_time_1e10_W_per_m_K2_s": {"300 K": 23, "600 K": 52, "900 K": 75}, "doping_at_that_power_factor_per_cm3": {"300 K": 5e+20, "600 K": 8e+20, "900 K": 1e+21}, "seebeck_coefficient_at_that_power_factor_microvolt_per_K": {"300 K": -116, "600 K": -156, "900 K": -176}, "gap_of_these_bands_eV": 2.08}, "structure": {"cell": {"a": 4.089, "b": 8.247, "c": 4.764, "beta": 89.32}, "sites": [["Se", "2a", -0.0172, 0, 0.4269], ["Se", "2a", 0.3748, 0.6044, 0.2187], ["S", "2a", -0.0367, 0.197, 0.1092]], "relaxed_in": "r²SCAN+rVV10", "starting_structure": "a calculated one from the Alexandria database"}, "ground_state": {"method": "r²SCAN+rVV10", "program": "dft", "energy_above_hull_meV_per_atom": 41, "magnetic_order": "none"}, "notes_on_the_results": {"notes": ["The bands are r²SCAN's, corrected by a fit to HSE06's own levels at 59 k-points. Near the edges the fit misses a point that is left out of it by about 5 meV, on average.", "The bands have a gap of 2.08 eV, against a gap of 1.53 eV in r²SCAN with spin–orbit coupling.", "Within 0.3 eV of their bottom, the conduction bands have minima at a point near k = (0.49, 0, 0.38) (2 valleys, in one spin–orbit branch), at a point near k = (0.23, 0.44, 0.5) (2 valleys, 0.06 eV higher), at a point near k = (0.5, 0, 0.38) (2 valleys, in one spin–orbit branch, 0.09 eV higher), at a point near k = (0.02, 0.19, −0.43) (2 valleys, in one spin–orbit branch, 0.11 eV higher) and further off at other points. Here k is in the reciprocal axes of the conventional cell. Valleys with a barrier of under 15 meV between them count as one. Where the coupling parts the spins, a valley that is named for a point may lie beside it. Where two bands cross, the interpolation can make the crossing look like a valley.", "The sums count the calculated bands' states within 1.2 eV of the band edges, with BoltzTraP2's limit on the Fermi function's argument (fd._FD_XMAX) set to 60. For the second set, our script finds the mean squared velocity at each energy in bins of 0.005 meV, on up to eight randomly shifted k-meshes.", "BoltzTraP2 interpolated the bands from 1,338 k-points that symmetry leaves distinct, and misses further points near the edges by about 2 meV. The crystal's lattice planes lie up to 8.2 Å apart, so each k-point near a band edge was put on a line of 12 across the zone, at right angles to those planes. As a check, the sums were repeated with lines of half as many, and with a Fourier series that is smoother from one line to the next, each time with other random shifts. That changes the given tables of Seebeck coefficients and conductivities by 5% or less, with a coefficient's size taken as at least 86 μV/K and at most 500. Any that it changes by over 5%, or doesn't give, is null, as is an axis's coefficient wherever its conductivity is. So is any mass or power factor that rests on one, or itself changes by over 10%, or whose best doping isn't settled.", "The undoped values hang on the gap, and the coefficient above all on the assumption that electrons and holes have the same relaxation time. At 900 K they hold only for a perfect crystal, since a real one's defects can outnumber so few carriers. At 300 and 600 K so few carriers cross the gap that they aren't given.", "The highest power factor is sought among the dopings of 10¹⁷ to 10²¹ per cm³ that give the coefficient the carriers' own sign, and leave the Fermi level within 0.5 eV of the gap. At 900 K it is still rising at one of those limits.", "The remaining notes are on the crystal's structure and ground state.", "Another structure of this formula, one built by analogy with a form of TeSe₂, in space group C2, lies 6 meV per atom below the crystal."]}, "run_times": {"this_property": ["r²SCAN single point, 2 runs (6 atoms): 9 s (60 k-points) and 19 s (240 k-points) on 4 vCPUs (AMD EPYC).", "r²SCAN single point with band energies, 3 runs (6 atoms, 60 k-points): from 11 s (bands at 15 k-points) to 23 s (bands at 126 k-points) on 4 vCPUs (AMD EPYC), summing to 46 s.", "r²SCAN+SOC single point with band energies, 7 runs (6 atoms, 60 k-points): from 10 s (bands at 27 k-points) to 26 s (bands at 148 k-points) on 16 vCPUs (AMD EPYC), summing to 2.1 min.", "r²SCAN+SOC single point with band energies (6 atoms, 60 k-points, bands at 14 k-points): 22 s on 4 vCPUs (AMD EPYC).", "Gaussian-process model of a hybrid's correction to the bands, 3 runs: 5 to 6 s each on 4 vCPUs (AMD EPYC), summing to 17 s.", "HSE06+SOC single point with band energies, 2 runs (6 atoms, 32 k-points, light settings): 73 s (bands at 19 k-points) and 1.8 min (bands at 24 k-points) on 16 vCPUs (AMD EPYC).", "r²SCAN+SOC single point with band energies, 5 runs (6 atoms, 60 k-points): from 47 s (bands at 148 k-points) to 54 s (bands at 149 k-points) on 16 vCPUs (Intel Xeon), summing to 4.2 min.", "BoltzTraP2, band interpolation and Boltzmann transport, 3 runs (6 atoms, 16 bands): from 41 s (968 irreducible k-points) to 45 s (1,338 irreducible k-points) on 4 vCPUs (AMD EPYC), summing to 2.2 min.", "BoltzTraP2, band interpolation and search for valleys (6 atoms, 16 bands, 602 irreducible k-points): 10 s on 4 vCPUs (AMD EPYC).", "Together these used 2.7 vCPU-hours."]}}